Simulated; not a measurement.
{"formula": "Ag2MgGeS4", "space_group": "I-4", "property": "surface energy and band edges", "of": {"face": "(1 1 2)", "terminations": ["S, with 2 S at 0.11 Å beneath it as cut", "S, with Ag2MgGe at 2.23 Å beneath it as cut"]}, "method": {"name": "r²SCAN on a slab, with HSE06 for the band edges that are marked so", "program": "dft", "known_error": "In our tests on ten faces, ionisation energies were on average 0.4 eV off in HSE06 and 0.8 in r²SCAN, and up to 1.1 and 1.7 too low (MgO), and seven faces' affinities 0.3 and 0.4 eV off on average, and up to 0.9 and 1.2; the surface energy is untested."}, "notes": ["The band edges are the crystal's own, and leave out the face's states in the gap, which either side may hold.", "The cut breaks 7.3 Ag–S (2.54 to 2.59 Å) and 3.6 Mg–S (2.44 Å) bonds per nm², for the two new faces together.", "The slab's two sides differ, so its energy and stress are their means, and any pair of numbers is in the order of the terminations.", "The slab is bare and stoichiometric. A learned potential (PET-OMat) chose its cut and starting positions, from which r²SCAN relaxed it, with its middle held. A reconstruction may have been missed.", "The remaining notes are on the crystal's structure and ground state.", "r²SCAN puts Cu's and Ag's filled d levels too high, so such a compound's gap is typically 0.6 to 1.1 eV too narrow, and can close."], "caution": "Some of these results are doubtful; see the notes after them.", "values": {"mean_surface_energy_J_per_m2": 0.58, "ionisation_energy_eV": [6.54, 6.98], "electron_affinity_eV": [4.8, 5.24], "ionisation_energy_hse06_eV": [7.06, 7.5], "electron_affinity_hse06_eV": [4.63, 5.08], "filled_surface_states_above_valence_top_eV": 0.49, "mean_tensile_surface_stress_averaged_over_directions_N_per_m": 0.0, "outer_atoms_move_out_from_slab_middle_A": [{"S": 0.25}, {"S": 0.15}]}, "structure": {"cell": {"a": 5.754, "c": 10.812}, "sites": [["Ag", "2a", 0, 0, 0], ["Ag", "2c", 0, 0.5, 0.25], ["Mg", "2b", 0, 0, 0.5], ["Ge", "2d", 0, 0.5, 0.75], ["S", "8g", 0.217, 0.2689, 0.6314]], "relaxed_in": "r²SCAN", "starting_structure": "a calculated one, made by putting other elements into a structure from the Materials Project or the Crystallography Open Database and relaxing it with the learned potential PET-OMat", "slab": {"atoms": 48, "thickness_A": 19.5, "surface_cell": {"a": 6.77, "b": 8.14, "gamma": 90.0}}}, "ground_state": {"method": "r²SCAN", "program": "dft", "energy_above_hull_meV_per_atom": 3, "magnetic_order": "none"}, "notes_on_the_results": {"notes": ["Another cut of this face, which the learned potential puts about as low or lower, wasn't calculated to the end or failed a check."]}, "run_times": {"this_property": ["The learned potential PET-OMat, first guess at the structure, which DFT may not use (8 atoms): 8 s on 4 vCPUs (AMD EPYC).", "The learned potential PET-OMat, screening and relaxations of candidate slabs, 4 runs (at most 128 atoms): from 76 s (1 face) to 6.3 min (14 faces) on 16 vCPUs (AMD EPYC), summing to 10 min.", "r²SCAN single point, 23 runs: from 18 s (8 atoms, 1,024 k-points) to 4.7 min (96 atoms, 28 k-points, cell with vacuum) on 16 vCPUs, summing to 29 min.", "r²SCAN single point, 8 runs: from 10 s (8 atoms, 54 k-points) to 29 s (32 atoms, 4 k-points, cell with vacuum) on 4 vCPUs (AMD EPYC), summing to 2.4 min.", "r²SCAN relaxation in a fixed cell, 6 runs (cell with vacuum): from 30 s (32 atoms, 6 k-points, 6 steps) to 1.9 min (80 atoms, 4 k-points, 12 steps) on 16 vCPUs (AMD EPYC), summing to 5.9 min.", "r²SCAN single point with band energies, 3 runs (cell with vacuum): from 54 s (48 atoms, 9 k-points, bands at 20 k-points) to 1.8 min (80 atoms, 6 k-points, bands at 14 k-points) on 16 vCPUs (AMD EPYC), summing to 4.3 min.", "r²SCAN single point with band energies (8 atoms, 4×4×4 k-mesh, bands at 1 k-point): 7 s on 4 vCPUs (AMD EPYC).", "HSE06 single point with band energies (8 atoms, 4×4×4 k-mesh, bands at 1 k-point): 25 s on 16 vCPUs (AMD EPYC).", "HSE06 single point, 2 runs (4 k-points, cell with vacuum): 9.5 min (32 atoms) and 26 min (48 atoms) on 16 vCPUs (AMD EPYC).", "Together these used 23 vCPU-hours.", "These runs were for 7 cuts of its faces together."]}}